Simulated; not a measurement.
{"formula": "Ba6Au2I3Br", "space_group": "C2/m", "property": "electric field gradients and quadrupole couplings", "method": {"name": "r²SCAN+rVV10", "program": "dft", "known_error": "In our tests on 74 crystals, 83 quadrupole couplings of various elements lay typically 10% from the measured ones, and within 25% four times in five, though small ones can be far off."}, "notes": ["The gradients are for atoms at rest. Vzz is the tensor's principal value of largest size. A coupling is the size of eQVzz/h, for the isotope's tabulated quadrupole moment Q (Stone, IAEA, INDC(NDS)-0833, 2021). A site's number counts its element's sites in the structure's order. The gradients are calculated with harder PAW data than usual, which can change the gradients at elements other than Au by about a tenth.", "Spin–orbit coupling is left out, which can move the gradients at and beside Au and I. In our tests it moved some heavy elements' by next to nothing, and Bi's in Bi₂Se₃ by over half."], "caution": "Some of these results are doubtful; see the notes after them.", "values": {"sites": {"Ba1": {"Vzz_1e21_V_per_m2": -4.85, "asymmetry": 0.59, "isotope": "137Ba", "quadrupole_coupling_size_MHz": 27.7, "highest_NQR_line_MHz": 14.6}, "Ba2": {"Vzz_1e21_V_per_m2": -4.42, "asymmetry": 0.87, "isotope": "137Ba", "quadrupole_coupling_size_MHz": 25.2, "highest_NQR_line_MHz": 14.1}, "I1": {"Vzz_1e21_V_per_m2": 3.89, "asymmetry": 0.6, "isotope": "127I", "quadrupole_coupling_size_MHz": 64.8, "highest_NQR_line_MHz": 18.3}, "I2": {"Vzz_1e21_V_per_m2": 3.16, "asymmetry": 0.02, "isotope": "127I", "quadrupole_coupling_size_MHz": 52.5, "highest_NQR_line_MHz": 15.7}, "Br": {"Vzz_1e21_V_per_m2": 3.23, "asymmetry": 0.05, "isotope": "79Br", "quadrupole_coupling_size_MHz": 24.1, "highest_NQR_line_MHz": 12.1}}}, "structure": {"cell": {"a": 8.145, "b": 14.059, "c": 9.002, "beta": 107.31}, "sites": [["Ba", "4i", 0.2227, 0, 0.2127], ["Ba", "8j", 0.246, 0.3259, 0.2156], ["Au", "4g", 0, 0.1676, 0], ["I", "2c", 0, 0, 0.5], ["I", "4h", 0, 0.3401, 0.5], ["Br", "2b", 0, 0.5, 0]], "relaxed_in": "r²SCAN+rVV10", "starting_structure": "a calculated one from the Alexandria database"}, "ground_state": {"method": "r²SCAN+rVV10", "program": "dft", "energy_above_hull_meV_per_atom": 15, "magnetic_order": "none"}, "notes_on_the_results": {"notes": ["By Löwdin's projections, Au's d orbitals hold 9.64 electrons, and dxy + dx²−y² − (dxz + dyz)/2 − dz² is 0.00, with z along the axis of Vzz. These counts move charge from anions to cations, so they compare only between sites with like neighbours, and to about 0.03 electron. A positive imbalance makes Vzz more positive, but uneven p orbitals, which aren't counted, often outweigh it.", "At Ba1, Ba2, I1, I2 and Br, a coarser mesh of k-points may change the gradient by up to a quarter, or by 0.04 × 10²¹ V/m² where it is small.", "Where the asymmetry is near 1, Vzz's sign and axis say little.", "The remaining notes are on the crystal's structure and ground state.", "Spin–orbit coupling takes the ground state's density of states at the Fermi level from 0.27 to 0.35 per eV per atom."]}, "run_times": {"this_property": ["r²SCAN+rVV10 single point with electric field gradients, 2 runs (12 atoms, 800 eV cutoff): 50 s (180 k-points) and 2.2 min (448 k-points) on 16 vCPUs (Intel Xeon).", "r²SCAN+rVV10 single point (12 atoms, 180 k-points): 32 s on 16 vCPUs (Intel Xeon).", "Together these used 58 vCPU-minutes."]}}